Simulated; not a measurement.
{"formula": "V2NiPd", "space_group": "P4/mmm", "property": "plasma frequency and Fermi velocity", "method": {"name": "r²SCAN", "program": "The DFT code and BoltzTraP2 26.3.1", "known_error": "In our tests on 28 metals, its plasma frequencies missed the measured ones by 13% in the median and were mostly too high, most of all in the magnets Fe and FeSn, at 1.7 and 2.6 times the measured."}, "notes": ["BoltzTraP2 interpolated the bands from 1183 irreducible k-points. The sums over the Fermi surface are at 300 K, without spin–orbit coupling. The plasma frequency is Drude's, unscreened. All electrons are taken to have one mean free path λ, which isn't calculated. Correlations that make electrons heavier are left out.", "These are the figures of the magnetic order that is given, and can change much with that order.", "The remaining notes are on the crystal's structure and ground state.", "r²SCAN can give a metal moments that are too large, or that the real one lacks, and can choose the wrong order."], "values": {"plasma_frequency_eV": 4.36, "rms_fermi_velocity_1e5_m_per_s": 3.16, "resistivity_times_mean_free_path_1e-16_ohm_m2": 8.78, "lowest_plasma_frequency_eV": 4.02, "highest_plasma_frequency_eV": 4.98, "resistivity_times_mean_free_path_along_best_axis_1e-16_ohm_m2": 7.13, "resistivity_times_mean_free_path_along_worst_axis_1e-16_ohm_m2": 9.94}, "structure": {"cell": {"a": 2.634, "c": 7.485}, "sites": [["V", "2g", 0, 0, 0.2341], ["Ni", "1c", 0.5, 0.5, 0], ["Pd", "1d", 0.5, 0.5, 0.5]], "relaxed_in": "r²SCAN", "starting_structure": "a calculated one from the Alexandria database"}, "ground_state": {"method": "r²SCAN", "program": "dft", "energy_above_hull_meV_per_atom": 64, "magnetic_order": "antiferromagnetic"}, "notes_on_the_results": {"notes": ["The plasma frequency is 4.02 eV in the ab plane and 4.98 along c, with a root mean square of 4.36. On their own k-mesh, these sums have 0.95 states per eV and atom at the Fermi level.", "The resistivity times λ is 9.94 × 10⁻¹⁶ Ω m² in the ab plane and 7.13 along c, with a harmonic mean of 8.78."]}, "run_times": {"this_property": ["r²SCAN single point with band energies, 8 runs (8 atoms, 1,944 k-points, spin-polarised): from 21 s (bands at 90 k-points) to 43 s (bands at 591 k-points) on 16 vCPUs (AMD EPYC), summing to 4.5 min.", "BoltzTraP2, band interpolation and Boltzmann transport, 4 runs (8 atoms, 16 bands): from 8 s (192 irreducible k-points) to 22 s (1,183 irreducible k-points) on 4 vCPUs (AMD EPYC), summing to 51 s.", "Together these used 75 vCPU-minutes."]}}